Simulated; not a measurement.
{"formula": "Cs3Tl3CrBr8", "space_group": "C2/m", "property": "refractive index and optical absorption", "method": {"name": "r²SCAN+U+rVV10 by independent particles, moved to HSE06's gap, without excitons, local fields, phonons or spin–orbit coupling", "program": "dft", "known_error": "We have no test on magnets, and in our tests on 54 other crystals with direct gaps over 1.2 eV, it missed the refractive index measured below the gap by 3% on average."}, "notes": ["The onsets share the error of HSE06's gap. In our tests on 44 magnetic insulators of 3d metals, HSE06 missed the measured gap, mostly an edge of absorption, by 0.7 eV on average, and was usually too wide.", "Coordinates of k are in the reciprocal axes of the conventional cell.", "The remaining notes are on the crystal's structure and ground state.", "In our tests on five chlorides and bromides, the gap in r²SCAN with a U was up to 1.5 eV too narrow.", "r²SCAN+U+rVV10 can choose the wrong magnetic order, or give one to a crystal that really has none.", "With a U, an order of the d orbitals can distort a crystal far more than it really does."], "caution": "Some of these results are doubtful; see the notes after them.", "values": {"refractive_index_at_long_wavelengths": 1.76, "electronic_permittivity": 3.1, "refractive_index_at_589_nm": 1.8, "refractive_index_at_589_nm_by_polarisation": {"nearly perpendicular to the bc plane": 1.78, "along b": 1.81, "at 5° from c": 1.81}, "birefringence_at_long_wavelengths": 0.029, "birefringence_at_589_nm": 0.031, "abbe_number": 28, "onset_of_direct_absorption_at_1_per_μm_eV": 4.47, "onset_above_band_gap_eV": 1.54, "onset_of_direct_absorption_at_10_per_μm_eV": 5.82, "direct_absorption_at_589_nm_per_μm": 0, "efficiency_of_an_ideal_solar_cell_0.5_μm_thick_by_direct_absorption_percent": 0.8}, "structure": {"cell": {"a": 15.84, "b": 9.872, "c": 9.322, "beta": 121.28}, "sites": [["Cs", "2a", 0, 0, 0], ["Cs", "4f", 0.25, 0.25, 0.5], ["Tl", "2d", 0, 0.5, 0.5], ["Tl", "4e", 0.25, 0.25, 0], ["Cr", "2b", 0, 0.5, 0], ["Br", "4i", 0.2597, 0, 0.2432], ["Br", "4i", 0.2728, 0, 0.7904], ["Br", "8j", 0.0059, 0.3143, 0.8078]], "relaxed_in": "r²SCAN+U+rVV10 (U = 1 eV on Cr)", "starting_structure": "a calculated one from the Alexandria database"}, "ground_state": {"method": "r²SCAN+U+rVV10", "program": "dft", "energy_above_hull_meV_per_atom": 85, "magnetic_order": "ferromagnetic", "kind_of_order_is_decided_in_this_method": false}, "notes_on_the_results": {"notes": ["Every transition is moved up by 1.50 eV, which makes the least direct gap 2.99 eV, as in HSE06. The band gap in HSE06 is 2.93 eV, and without phonons nothing is absorbed between the two.", "The transition across r²SCAN+U+rVV10's least direct gap, at a point near k = (0.01, 0.44, −0.5), is weak: its Kane energy 2|p|²/m is 0.03 eV, as a mean over polarisations. The first transition at that point whose mean Kane energy is 1 eV or more lies 3.04 eV higher.", "Direct absorption that is under 1 per μm, but can still matter in a thick piece, begins at the least direct gap of 2.99 eV.", "Some polarisation reaches 1 per μm at 2.99 eV, but from 3.07 to 4.24 eV none does, and only at 4.91 eV do they all. The first polarisation lies at 20° from a and the last perpendicular to the ab plane, 72° apart. In between, the strongest absorption falls back to 0.00 per μm, at 3.35 eV.", "Up to 10 eV, the mean ε₂, smoothed by 0.1 eV, has a peak of 5.2 at 7.7 eV.", "Sunlight (AM1.5G) offers 2.3 mA/cm² above the band gap of 2.93 eV, of which a film 500 nm thick on a mirror, with no reflection at its front, absorbs 0.3 by direct transitions. With only the radiative loss of a perfect absorber with that gap, a film's efficiency would be 0.8%. That is as uncertain as the absorption near the edge.", "The shift exceeds the gap that it corrects, so the strength of the absorption near the edge is uncertain. Where that absorption is strong, the index is uncertain too, even at long wavelengths. In a magnet one shift for all transitions is crude, and those within an ion's own shell, which colour many such crystals, are missing. If p, d or f levels of Tl form a band edge, spin–orbit coupling mixes them, which can brighten a weak or forbidden transition, though not one that parity forbids, and can shrink the spread between polarisations.", "A weaker band lies below the main absorption, and the onset at 1 per μm may be either's.", "The remaining notes are on the crystal's structure and ground state.", "The crystal's relaxation moved far from the starting structure.", "The crystal's relaxation began in space group R-3m with 15 atoms in the primitive cell, and didn't keep that symmetry.", "The magnetic order is undecided, since the lowest states are too close to rank with confidence. The spins lie 9.3 Å or more apart and hardly couple, so they would be paramagnetic at all but the lowest temperatures.", "The gap depends on the order: in r²SCAN+U+rVV10 and on the same k-points, another state, with opposed spins and no net moment, has a gap that is 0.08 eV wider."]}, "run_times": {"this_property": ["HSE06 single point with band energies (15 atoms, 16 k-points, bands at 5 k-points, spin-polarised): 24 s on 32 vCPUs (AMD EPYC).", "r²SCAN+U+rVV10 single point with independent-particle optics (15 atoms, 4×4×4 k-mesh, 178 bands, k·p interpolation between the k-points, spin-polarised): 1.9 min on 16 vCPUs (Intel Xeon).", "r²SCAN+U+rVV10 single point with independent-particle optics (15 atoms, 4×4×4 k-mesh, 1 k-point for the optics, 32 empty bands, spin-polarised): 40 s on 16 vCPUs (AMD EPYC).", "Together these used 54 vCPU-minutes."]}}